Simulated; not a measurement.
{"formula": "Fe15Pd", "space_group": "Pm-3m", "property": "magnetic ground state among collinear orders", "method": {"name": "r²SCAN", "program": "dft", "known_error": "On metals of V to Ni other than oxides and halides in our tests, it told rightly whether a magnet has a net moment or is an antiferromagnet in 82 of 96, made strong magnets' net moments 14% too large on average, and gave moments to 13 of 22 that have no magnetic order. Its competing phases and elements may have used one too. Put on one zero, their energies agreed within 0.13 meV per atom in nine of ten, but about one magnetic run in fifty ended in another state."}, "notes": ["The moments are spins alone, and a site's is that within a sphere whose radius is about 0.4 of its atom's shortest bond.", "A label such as Fe1 counts that element's sites, in the structure's order.", "Moments that are too large can reverse the polarisation's sign, as they do in iron.", "r²SCAN puts the magnetic metals Cr, Fe and Co too low in energy beside many of their compounds, so one that has been made can seem unstable, most of all where that element is among its competing phases.", "In our tests r²SCAN made most magnetic metals' net moments too large, a few by over half. A weak moment can be several times too large, and even a large one may not be real."], "caution": "Some of these results are doubtful; see the notes after them.", "structure": {"cell": {"a": 5.763}, "sites": [["Fe", "1a", 0, 0, 0], ["Fe", "3c", 0, 0.5, 0.5], ["Fe", "3d", 0.5, 0, 0], ["Fe", "8g", 0.2455, 0.2455, 0.2455], ["Pd", "1b", 0.5, 0.5, 0.5]], "relaxed_in": "r²SCAN", "starting_structure": "a calculated one, made by putting other elements into a structure from the Materials Project or the Crystallography Open Database and relaxing it with the learned potential PET-OMat"}, "values": {"magnetic_order": "ferromagnetic", "kind_of_order_is_decided_in_this_method": true, "net_moment_μB_per_formula_unit": 40.68, "magnetisation_T": 2.48, "site_moments_μB": {"Fe1": 2.7, "Fe2": 2.77, "Fe3": 2.79, "Fe4": 2.88, "Pd": 0.51}, "spin_polarisation_at_fermi_level_percent": -65, "list_of_orders": [{"order": "parallel spins", "energy_meV_per_magnetic_atom": 0}, {"order": "spins opposed in 1/4 of the Fe1–Fe4 pairs at 2.45 Å, 1/4 of the Fe3–Fe4 pairs at 2.48 Å, 1/4 of the Fe2–Fe4 pairs at 2.51 Å and 1/3 of the Fe1–Fe3 pairs at 2.88 Å", "energy_meV_per_magnetic_atom": 179}, {"order": "spins opposed in none of the Fe1–Fe4 pairs at 2.45 Å, none of the Fe3–Fe4 pairs at 2.48 Å, all of the Fe2–Fe4 pairs at 2.51 Å and none of the Fe1–Fe3 pairs at 2.88 Å", "energy_meV_per_magnetic_atom": 289}, {"order": "spins opposed in all of the Fe1–Fe4 pairs at 2.45 Å, none of the Fe3–Fe4 pairs at 2.48 Å, all of the Fe2–Fe4 pairs at 2.51 Å and all of the Fe1–Fe3 pairs at 2.88 Å", "energy_meV_per_magnetic_atom": 394}]}, "ground_state": {"method": "r²SCAN", "program": "dft", "energy_above_hull_meV_per_atom": 1}, "notes_on_the_results": {"notes": ["By their coarse meshes of k-points, the list's energies can be several meV off.", "The polarisation is averaged over about 0.1 eV, and is negative since it favours the minority spin.", "This is the lowest state found from 13 collinear starts. The list's distances and energies, per Fe, are from rougher runs with fewer k-points, on the structure relaxed from parallel spins. With the two compared states relaxed and with the full k-points, the best other state lies 166 meV per Fe higher. The list leaves out further states, from +318 up."]}}